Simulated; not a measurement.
{"formula": "BaBr2F8", "space_group": "I-4", "property": "infrared spectrum", "method": {"name": "r²SCAN, from the harmonic vibrations at Γ and the Born charges", "program": "dft", "known_error": "In our tests of r²SCAN on 200 measured infrared and Raman lines of 41 crystals, half of the frequencies were within 1.6% and nine in ten within 7%, soft ones worst, but no intensity was compared with a measurement."}, "notes": ["By symmetry, the optical modes are 15A, seen in Raman spectra alone; and 16B + 16E, seen in both Raman and infrared spectra.", "Only a few kinds of bond are examined in naming a mode's motion, so it may also stretch others.", "The lines are at their harmonic, transverse frequencies. Stability away from Γ wasn't calculated. Intensities are areas, averaged over directions and for a mole of the formula as it's written. A relative one has the largest as 100, and is null where symmetry forbids the line. Brackets give the direction of the field that is absorbed. Only the main shares of the kinetic energy are given.", "The remaining notes are on the crystal's structure and ground state.", "The gap of a halide in r²SCAN is typically 25 to 35% too narrow, by our tests."], "values": {"infrared_active_lines": 32, "strongest_line_cm-1": 454, "its_intensity_km_per_mol": 1360, "total_intensity_km_per_mol": 3571, "highest_polar_longitudinal_frequency_cm-1": 576, "lines": [{"frequency_cm-1": 44, "symmetry": "B (∥ c)", "relative_intensity": 0, "raman_active": true, "kinetic_energy": "F 62%, Br 22%, Ba 16%"}, {"frequency_cm-1": 46, "symmetry": "E (⊥ c)", "relative_intensity": 0, "raman_active": true, "kinetic_energy": "F 48%, Br 31%, Ba 21%", "motion": "shifts BrF₄ groups"}, {"frequency_cm-1": 52, "symmetry": "A", "relative_intensity": null, "raman_active": true, "kinetic_energy": "F 71%, Br 29%", "motion": "shifts BrF₄ groups"}, {"frequency_cm-1": 57, "symmetry": "B (∥ c)", "relative_intensity": 0, "raman_active": true, "kinetic_energy": "F 56%, Br 42%", "motion": "shifts BrF₄ groups"}, {"frequency_cm-1": 60, "symmetry": "E (⊥ c)", "relative_intensity": 4, "raman_active": true, "kinetic_energy": "Ba 61%, F 25%"}, {"frequency_cm-1": 68, "symmetry": "E (⊥ c)", "relative_intensity": 2, "raman_active": true, "kinetic_energy": "F 64%, Ba 28%"}, {"frequency_cm-1": 71, "symmetry": "A", "relative_intensity": null, "raman_active": true, "kinetic_energy": "F 51%, Br 49%", "motion": "shifts BrF₄ groups"}, {"frequency_cm-1": 80, "symmetry": "A", "relative_intensity": null, "raman_active": true, "kinetic_energy": "F 80%, Br 20%", "motion": "turns BrF₄ groups"}, {"frequency_cm-1": 81, "symmetry": "B (∥ c)", "relative_intensity": 2, "raman_active": true, "kinetic_energy": "F 46%, Ba 44%"}, {"frequency_cm-1": 89, "symmetry": "B (∥ c)", "relative_intensity": 2, "raman_active": true, "kinetic_energy": "Ba 56%, F 39%"}, {"frequency_cm-1": 90, "symmetry": "E (⊥ c)", "relative_intensity": 0, "raman_active": true, "kinetic_energy": "F 70%, Br 20%"}, {"frequency_cm-1": 96, "symmetry": "A", "relative_intensity": null, "raman_active": true, "kinetic_energy": "F 84%, Br 16%", "motion": "turns BrF₄ groups"}, {"frequency_cm-1": 97, "symmetry": "E (⊥ c)", "relative_intensity": 1, "raman_active": true, "kinetic_energy": "F 66%, Br 26%"}, {"frequency_cm-1": 105, "symmetry": "A", "relative_intensity": null, "raman_active": true, "kinetic_energy": "F 76%, Br 24%", "motion": "turns BrF₄ groups"}, {"frequency_cm-1": 109, "symmetry": "B (∥ c)", "relative_intensity": 0, "raman_active": true, "kinetic_energy": "F 66%, Br 30%"}, {"frequency_cm-1": 110, "symmetry": "E (⊥ c)", "relative_intensity": 4, "raman_active": true, "kinetic_energy": "F 83%", "motion": "turns BrF₄ groups"}, {"frequency_cm-1": 122, "symmetry": "A", "relative_intensity": null, "raman_active": true, "kinetic_energy": "F 72%, Br 28%"}, {"frequency_cm-1": 123, "symmetry": "B (∥ c)", "relative_intensity": 1, "raman_active": true, "kinetic_energy": "F 80%", "motion": "turns BrF₄ groups"}, {"frequency_cm-1": 134, "symmetry": "E (⊥ c)", "relative_intensity": 7, "raman_active": true, "kinetic_energy": "F 55%, Ba 27%, Br 18%"}, {"frequency_cm-1": 146, "symmetry": "B (∥ c)", "relative_intensity": 3, "raman_active": true, "kinetic_energy": "F 64%, Ba 27%"}, {"frequency_cm-1": 177, "symmetry": "E (⊥ c)", "relative_intensity": 2, "raman_active": true, "kinetic_energy": "F 94%", "motion": "bends BrF₄ groups"}, {"frequency_cm-1": 182, "symmetry": "B (∥ c)", "relative_intensity": 0, "raman_active": true, "kinetic_energy": "F 95%", "motion": "bends BrF₄ groups"}, {"frequency_cm-1": 183, "symmetry": "A", "relative_intensity": null, "raman_active": true, "kinetic_energy": "F 94%", "motion": "bends BrF₄ groups"}, {"frequency_cm-1": 188, "symmetry": "B (∥ c)", "relative_intensity": 0, "raman_active": true, "kinetic_energy": "F 96%", "motion": "bends BrF₄ groups"}, {"frequency_cm-1": 191, "symmetry": "A", "relative_intensity": null, "raman_active": true, "kinetic_energy": "F 92%", "motion": "bends BrF₄ groups"}, {"frequency_cm-1": 191, "symmetry": "E (⊥ c)", "relative_intensity": 0, "raman_active": true, "kinetic_energy": "F 90%", "motion": "bends BrF₄ groups"}, {"frequency_cm-1": 203, "symmetry": "A", "relative_intensity": null, "raman_active": true, "kinetic_energy": "F 99%", "motion": "bends BrF₄ groups"}, {"frequency_cm-1": 206, "symmetry": "E (⊥ c)", "relative_intensity": 0, "raman_active": true, "kinetic_energy": "F 98%", "motion": "bends BrF₄ groups"}, {"frequency_cm-1": 211, "symmetry": "B (∥ c)", "relative_intensity": 0, "raman_active": true, "kinetic_energy": "F 89%", "motion": "bends BrF₄ groups"}, {"frequency_cm-1": 263, "symmetry": "E (⊥ c)", "relative_intensity": 3, "raman_active": true, "kinetic_energy": "F 96%", "motion": "bends BrF₄ groups"}, {"frequency_cm-1": 267, "symmetry": "B (∥ c)", "relative_intensity": 0, "raman_active": true, "kinetic_energy": "F 97%", "motion": "bends BrF₄ groups"}, {"frequency_cm-1": 278, "symmetry": "A", "relative_intensity": null, "raman_active": true, "kinetic_energy": "F 96%", "motion": "bends BrF₄ groups"}, {"frequency_cm-1": 298, "symmetry": "B (∥ c)", "relative_intensity": 10, "raman_active": true, "kinetic_energy": "F 55%, Br 45%", "motion": "bends BrF₄ groups"}, {"frequency_cm-1": 307, "symmetry": "E (⊥ c)", "relative_intensity": 11, "raman_active": true, "kinetic_energy": "F 58%, Br 42%", "motion": "bends BrF₄ groups"}, {"frequency_cm-1": 313, "symmetry": "A", "relative_intensity": null, "raman_active": true, "kinetic_energy": "F 62%, Br 38%", "motion": "bends BrF₄ groups"}, {"frequency_cm-1": 403, "symmetry": "A", "relative_intensity": null, "raman_active": true, "kinetic_energy": "F 77%, Br 23%", "motion": "stretches Br–F antisymmetrically"}, {"frequency_cm-1": 417, "symmetry": "E (⊥ c)", "relative_intensity": 58, "raman_active": true, "kinetic_energy": "F 84%, Br 15%", "motion": "stretches Br–F antisymmetrically"}, {"frequency_cm-1": 430, "symmetry": "B (∥ c)", "relative_intensity": 5, "raman_active": true, "kinetic_energy": "F 91%", "motion": "stretches Br–F antisymmetrically"}, {"frequency_cm-1": 449, "symmetry": "B (∥ c)", "relative_intensity": 0, "raman_active": true, "kinetic_energy": "F 66%, Br 34%", "motion": "stretches Br–F antisymmetrically"}, {"frequency_cm-1": 450, "symmetry": "A", "relative_intensity": null, "raman_active": true, "kinetic_energy": "F 66%, Br 34%", "motion": "stretches Br–F antisymmetrically"}, {"frequency_cm-1": 454, "symmetry": "E (⊥ c)", "relative_intensity": 100, "raman_active": true, "kinetic_energy": "F 74%, Br 26%", "motion": "stretches Br–F antisymmetrically"}, {"frequency_cm-1": 475, "symmetry": "A", "relative_intensity": null, "raman_active": true, "kinetic_energy": "F 81%, Br 19%", "motion": "stretches Br–F antisymmetrically"}, {"frequency_cm-1": 484, "symmetry": "E (⊥ c)", "relative_intensity": 3, "raman_active": true, "kinetic_energy": "F 63%, Br 36%", "motion": "stretches Br–F antisymmetrically"}, {"frequency_cm-1": 484, "symmetry": "B (∥ c)", "relative_intensity": 34, "raman_active": true, "kinetic_energy": "F 69%, Br 31%", "motion": "stretches Br–F antisymmetrically"}, {"frequency_cm-1": 525, "symmetry": "E (⊥ c)", "relative_intensity": 7, "raman_active": true, "kinetic_energy": "F 97%", "motion": "stretches Br–F symmetrically"}, {"frequency_cm-1": 532, "symmetry": "B (∥ c)", "relative_intensity": 0, "raman_active": true, "kinetic_energy": "F 95%", "motion": "stretches Br–F"}, {"frequency_cm-1": 534, "symmetry": "A", "relative_intensity": null, "raman_active": true, "kinetic_energy": "F 98%", "motion": "stretches Br–F"}]}, "structure": {"cell": {"a": 9.672, "c": 8.022}, "sites": [["Ba", "2a", 0, 0, 0], ["Ba", "2c", 0, 0.5, 0.25], ["Br", "8g", 0.1576, 0.2233, 0.6348], ["F", "8g", 0.0161, 0.8207, 0.7309], ["F", "8g", 0.0592, 0.775, 0.2519], ["F", "8g", 0.0848, 0.382, 0.5318], ["F", "8g", 0.1601, 0.2456, 0.0435]], "relaxed_in": "r²SCAN", "starting_structure": "a calculated one from the Materials Project"}, "ground_state": {"method": "r²SCAN", "program": "dft", "energy_above_hull_meV_per_atom": 0, "magnetic_order": "none"}, "notes_on_the_results": {"notes": ["The Born charges, as means over directions and each element's atoms, are 2.94 for Ba, 3.09 for Br and −1.14 for F. A line's dipole needn't follow from the mean Born charges, since their principal values run from 1.06 to 4.27 for Br and from −2.61 to −0.37 for F."]}, "run_times": {"this_property": ["r²SCAN DFPT Γ-point phonons, permittivity and Born charges with their ground state (22 atoms, 3×3×3 k-mesh, further k-points of its own for the field's response): 46 s on 16 vCPUs (AMD EPYC)."]}}